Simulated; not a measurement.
{"formula": "La5Ni6In11", "space_group": "Cmmm", "property": "surface energy and work function", "of": {"face": "(0 1 0)", "termination": "3 In, with In at 0.42 Å beneath it as cut"}, "method": {"name": "r²SCAN on a slab", "program": "dft", "known_error": "In our r²SCAN tests, work functions were 0.2 eV too low on average and up to 0.7 (37 faces of 16 crystals), and five elements' mean surface energies within 21% of measurement; compounds' are untested."}, "notes": ["The surface stress is rough: in our test on one face of a metal, it went from 0.8 to 1.9 N/m with the mesh and the thickness.", "The cut breaks 18.3 La–In (3.38 to 3.58 Å), 15.2 In–In (3.09 to 3.34 Å) and 3.0 La–La (3.98 Å) bonds per nm², for the two new faces together.", "The slab is bare and stoichiometric. A learned potential (PET-OMat) chose its cut and starting positions, from which r²SCAN relaxed it. A reconstruction may have been missed, and no other thickness was tried."], "values": {"surface_energy_J_per_m2": 0.86, "work_function_eV": 4.03, "tensile_surface_stress_averaged_over_directions_N_per_m": 1.5, "outer_atoms_move_out_from_slab_middle_A": {"In": {"least": -0.28, "greatest": 0.07}}}, "structure": {"cell": {"a": 14.73, "b": 14.703, "c": 4.462}, "sites": [["La", "2a", 0, 0, 0], ["La", "8q", 0.174, 0.362, 0.5], ["Ni", "4g", 0.4094, 0, 0], ["Ni", "8q", 0.1406, 0.0832, 0.5], ["In", "2c", 0.5, 0, 0.5], ["In", "4g", 0.2258, 0, 0], ["In", "4i", 0, 0.3376, 0], ["In", "4j", 0, 0.192, 0.5], ["In", "8p", 0.1538, 0.1901, 0]], "relaxed_in": "r²SCAN", "starting_structure": "a calculated one from the Materials Project", "slab": {"atoms": 44, "thickness_A": 14.7, "surface_cell": {"a": 4.46, "b": 14.73, "gamma": 90.0}}}, "ground_state": {"method": "r²SCAN", "program": "dft", "energy_above_hull_meV_per_atom": 0, "magnetic_order": "none"}, "run_times": {"this_property": ["The learned potential PET-OMat, first guess at the structure, which DFT may not use (22 atoms): 9 s on 4 vCPUs (Intel Xeon).", "The learned potential PET-OMat, screening and relaxations of candidate slabs, 3 runs (at most 112 atoms): from 61 s (1 face) to 3.4 min (13 faces) on 16 vCPUs (AMD EPYC), summing to 5.7 min.", "r²SCAN relaxation in a fixed cell, 6 runs (cell with vacuum): from 71 s (44 atoms, 27 k-points, 4 steps) to 7.0 min (88 atoms, 15 k-points, 6 steps) on 16 vCPUs (Intel Xeon), summing to 17 min.", "r²SCAN single point, 11 runs: from 95 s (44 atoms, 52 k-points, cell with vacuum) to 8.9 min (88 atoms, 28 k-points, cell with vacuum) on 16 vCPUs (Intel Xeon), summing to 30 min.", "Together these used 14 vCPU-hours.", "These runs were for 6 cuts of its faces together."]}}